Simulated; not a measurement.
{"formula": "NaPb2LaCl8", "space_group": "P2/m", "property": "refractive index and optical absorption", "method": {"name": "r²SCAN with spin–orbit coupling, by independent particles, with the shift that would give HSE06's gap without the coupling, and without excitons, local fields or phonons", "program": "dft", "known_error": "In our tests it missed 15 measured gaps of compounds of Tl, Pb or Bi by 0.4 eV on average, mostly too low, and eight refractive indices were 4% too high."}, "notes": ["Each transition is smeared by 0.1 eV, which limits how well an onset is placed.", "r²SCAN misplaces the f levels of La, so the transitions from or to them are unreliable.", "In our tests on five halides of Tl or Pb, HSE06's gap with the coupling was 0.4 to 1.0 eV narrower than the measured one.", "The remaining notes are on the crystal's structure and ground state.", "Without spin–orbit coupling, the gap in r²SCAN+rVV10 of a halide of Tl or Pb is typically about 10% too narrow.", "With spin–orbit coupling a gap in r²SCAN+rVV10 is usually too narrow, so it needn't be nearer the real one than the gap without."], "values": {"refractive_index_at_long_wavelengths": 1.89, "electronic_permittivity": 3.55, "refractive_index_at_589_nm": 1.94, "refractive_index_at_589_nm_by_polarisation": {"at 30° from c": 1.92, "at 30° from a": 1.95, "along b": 1.97}, "birefringence_at_long_wavelengths": 0.049, "birefringence_at_589_nm": 0.053, "abbe_number": 21, "onset_of_direct_absorption_at_1_per_μm_eV": 4.28, "onset_above_band_gap_eV": 0.37, "onset_of_direct_absorption_at_10_per_μm_eV": 4.43, "direct_absorption_at_589_nm_per_μm": 0, "efficiency_of_an_ideal_solar_cell_0.5_μm_thick_by_direct_absorption_percent": 0.0}, "structure": {"cell": {"a": 6.457, "b": 8.612, "c": 6.579, "beta": 90.08}, "sites": [["Na", "1a", 0, 0, 0], ["Pb", "2l", 0.5, 0.237, 0.5], ["La", "1b", 0, 0.5, 0], ["Cl", "2m", 0.2508, 0, 0.656], ["Cl", "2n", 0.2398, 0.5, 0.6465], ["Cl", "4o", 0.2412, 0.253, 0.1414]], "relaxed_in": "r²SCAN+rVV10", "starting_structure": "a calculated one from the Alexandria database"}, "ground_state": {"method": "r²SCAN+rVV10", "program": "dft", "energy_above_hull_meV_per_atom": 93, "magnetic_order": "none"}, "notes_on_the_results": {"notes": ["Every transition is moved up by 0.54 eV, which without the coupling would make the least direct gap 4.57 eV, as in HSE06. The coupling narrows r²SCAN's least direct gap by 0.66 eV, to 3.37 eV, which the shift makes 3.91 eV. The band gap is taken as 3.91 eV too, since the change in r²SCAN's would leave the one in HSE06 at 3.93 eV, above that direct gap.", "Direct absorption that is under 1 per μm, but can still matter in a thick piece, begins at the least direct gap of 3.91 eV.", "The polarisations' onsets lie close together: their spread, from where one reaches 1 per μm to where all do, is 0.07 eV.", "Up to 11 eV, the mean ε₂, smoothed by 0.1 eV, has peaks of 3.1 at 4.7 eV, 4.8 at 5.8 eV and 4.7 at 7.0 eV.", "Without the coupling, by the same functional and shift, absorption would reach 1 per μm at 4.72 eV, which is 0.15 eV above its band gap of 4.57 eV; the spread between polarisations would be 0.19 eV; the index at 589 nm would be 1.91; the Abbe number would be 24.5; a film's efficiency would be 0.0%."]}, "run_times": {"this_property": ["r²SCAN single point, 2 runs (12 atoms): 13 s (36 k-points) and 25 s (96 k-points) on 4 vCPUs (Intel Xeon).", "r²SCAN single point with band energies (12 atoms, 36 k-points, bands at 89 k-points): 7 s on 16 vCPUs (AMD EPYC).", "r²SCAN single point with band energies, 2 runs (12 atoms, 36 k-points): 18 s (bands at 20 k-points) and 20 s (bands at 26 k-points) on 4 vCPUs (Intel Xeon).", "HSE06 single point with band energies (12 atoms, 16 k-points, bands at 5 k-points): 7 s on 16 vCPUs (AMD EPYC).", "r²SCAN+SOC single point with band energies (12 atoms, 36 k-points, with a search for the band edges over many further k-points): 18 s on 16 vCPUs (Intel Xeon).", "r²SCAN+SOC single point with independent-particle optics (12 atoms, 36 k-points, 972-point k-mesh for the optics, 258 bands): 16 min on 16 vCPUs (Intel Xeon).", "r²SCAN single point with independent-particle optics (12 atoms, 36 k-points, 972-point k-mesh for the optics, 129 bands): 28 s on 16 vCPUs (AMD EPYC).", "r²SCAN single point with independent-particle optics (12 atoms, 54 k-points, 129 bands, k·p interpolation between the k-points): 2.0 min on 4 vCPUs (Intel Xeon).", "Together these used 4.6 vCPU-hours."]}}